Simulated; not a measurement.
{"formula": "ZrNiPdZn", "space_group": "F-43m", "property": "relaxed structure and formation energy", "method": {"name": "r²SCAN", "program": "dft", "known_error": "On alloys and other crystals with few anions or none in our tests, it missed measured formation enthalpies by 0.05 eV per atom and volumes by 1.5% on average. Its competing phases and elements may have used any of our builds. Put on one zero, their energies agreed within 0.13 meV per atom in nine of ten, but about one magnetic run in fifty ended in another state."}, "notes": ["A learned potential took the relaxation's first steps, and DFT finished it. No distortion of lower symmetry was looked for, except any that an order of spins or orbitals brings, so the crystal may be unstable against one.", "The hull is built from a list of measured and predicted phases of these elements, in the same method. Most of those were relaxed by a learned potential and then loosely by DFT, which in a few left the potential's cell as it was.", "In our tests the cohesive energies of 22 transition metals missed by 0.4 eV per atom on average, and a compound carries its elements' errors in proportion.", "The states at the Fermi level are averaged over about 0.1 eV.", "Our list of phases has no other structure of this formula, so none was compared."], "values": {"formation_energy_eV_per_atom": -0.495, "energy_above_hull_meV_per_atom": 71, "cohesive_energy_eV_per_atom": 4.47, "band_gap_eV": 0.0, "states_at_fermi_level_per_eV_per_atom": 0.61, "unenhanced_sommerfeld_coefficient_mJ_per_K2_per_mol_of_atoms": 1.44, "density_g_per_cm3": 8.81, "volume_Å3_per_atom": 15.16, "magnetic_order": "none", "dimensions_of_bonding": 3, "is_polar": false, "nearest_neighbours_Å": {"Ni–Zn": 2.7, "Zr–Ni": 2.7, "Zr–Pd": 2.7}, "neighbours": {"Zr": "4 Ni at 2.70 Å, 4 Pd at 2.70 Å and 6 Zn at 3.12 Å", "Ni": "4 Zr at 2.70 Å, 4 Zn at 2.70 Å and 6 Pd at 3.12 Å", "Pd": "4 Zr at 2.70 Å, 4 Zn at 2.70 Å and 6 Ni at 3.12 Å", "Zn": "4 Ni at 2.70 Å, 4 Pd at 2.70 Å and 6 Zr at 3.12 Å"}, "lowest_mixture_of_other_formulas": [{"formula": "ZrNi2Zn", "space_group": "P6_3/mmc", "share_of_atoms": 0.5, "formation_energy_eV_per_atom": -0.432, "structure_is_by_analogy": true}, {"formula": "ZrPd2Zn", "space_group": "Pmmn", "share_of_atoms": 0.5, "formation_energy_eV_per_atom": -0.7, "structure_is_from": "OQMD"}], "energy_above_that_mixture_meV_per_atom": 71}, "structure": {"cell": {"a": 6.236}, "sites": [["Zr", "4a", 0, 0, 0], ["Ni", "4c", 0.25, 0.25, 0.25], ["Pd", "4d", 0.75, 0.75, 0.75], ["Zn", "4b", 0.5, 0.5, 0.5]], "relaxed_in": "r²SCAN", "before_relaxation": {"source": "a calculated one from the Open Quantum Materials Database", "space_group": "F-43m", "cell": {"a": 6.311}, "sites": [["Zr", "4a", 0, 0, 0], ["Ni", "4c", 0.25, 0.25, 0.25], ["Pd", "4d", 0.75, 0.75, 0.75], ["Zn", "4b", 0.5, 0.5, 0.5]]}}, "notes_on_the_results": {"notes": ["The formation energy is relative to ω-Zr (lower in r²SCAN than its usual form), ferromagnetic fcc Ni, fcc Pd (ferromagnetic in r²SCAN, unlike the real metal; the moments lower that metal by about 10 meV per Pd atom) and hcp Zn.", "No lower state came from starting with parallel or opposed spins. The first, coarse run had moments, which died in the relaxation."]}, "run_times": {"relaxation_and_ground_state": ["The learned potential PET-OMat, first guess at the structure, which DFT may not use (4 atoms): 8 s on 4 vCPUs (Intel Xeon).", "r²SCAN single point, 7 runs: from 5 s (4 atoms, 8×8×8 k-mesh, light settings) to 20 s (8 atoms, 256 k-points, spin-polarised, light settings) on 4 vCPUs (AMD EPYC), summing to 74 s.", "r²SCAN relaxation, 3 runs (4 atoms): from 12 s (9×9×9 k-mesh, spin-polarised, 5 steps) to 18 s (15×15×15 k-mesh, 4 steps) on 4 vCPUs (AMD EPYC), summing to 44 s.", "r²SCAN single point with band energies (4 atoms, 9×9×9 k-mesh, bands at 132 k-points): 12 s on 4 vCPUs (AMD EPYC).", "Together these used 9.2 vCPU-minutes."]}}